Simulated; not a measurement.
{"formula": "C4H20N18O2", "space_group": "P-1", "property": "effective masses", "method": {"name": "r²SCAN+rVV10 without spin–orbit coupling or phonons, as the bare bands' conductivity masses, averaged over each edge's carriers at 300 K", "program": "The DFT code and BoltzTraP2 26.3.1"}, "notes": ["A carrier's mass is the harmonic mean over directions.", "The distance to the next band is the least at one k-point, among the states within 0.1 eV of the edge.", "Values are capped at 50 mₑ. A heavier mass is only rough, and the interpolation's noise can make it far too light.", "Coordinates of k are in the reciprocal axes of the conventional cell.", "The remaining notes are on the crystal's structure and ground state.", "In a crystal of molecules, the gap in r²SCAN+rVV10 was typically 35 to 45% narrower than by G₀W₀ in our tests."], "caution": "Some of these results are doubtful; see the notes after them.", "values": {"electron_mass_mₑ": 4.5, "electron_masses_by_direction_mₑ": {"at 13° from a": 2.2, "at 13° from the normal to the ac plane": 4.9, "normal to the ab plane": "over 50"}, "electron_density_of_states_mass_mₑ": 6.3, "effective_density_of_conduction_states_at_300_K_per_cm3": 4e+20, "conduction_bottom_at": "zone-boundary point k = (0, 0.5, 0)", "distance_to_the_next_conduction_band_eV": 0.34, "hole_mass_mₑ": 5.5, "hole_masses_by_direction_mₑ": {"at 14° from [01−1]": 2.9, "at 11° from the normal to the bc plane": 7.1, "at 17° from [011]": 17}, "hole_density_of_states_mass_mₑ": 5.4, "effective_density_of_valence_states_at_300_K_per_cm3": 3.1e+20, "valence_top_at": "zone-boundary point k = (0.5, 0, 0)", "distance_to_the_next_valence_band_eV": 0.1}, "structure": {"cell": {"a": 7.493, "b": 7.369, "c": 7.949, "alpha": 79.93, "beta": 68.85, "gamma": 61.81}, "sites": [["C", "2i", 0.0615, 0.4313, 0.4239], ["C", "2i", 0.4112, 0.7018, 0.312], ["H", "2i", 0.0968, 0.8949, 0.3617], ["H", "2i", 0.0828, 0.7101, 0.1558], ["H", "2i", 0.2074, 0.823, 0.7008], ["H", "2i", 0.2068, 0.1594, 0.9787], ["H", "2i", 0.2051, 0.8492, 0.0354], ["H", "2i", 0.2581, 1.0146, 0.602], ["H", "2i", 0.2686, 0.4733, 0.7768], ["H", "2i", 0.398, 0.9912, 0.8424], ["H", "2i", 0.4097, 0.4698, 0.9152], ["H", "2i", 0.4417, 0.2866, 0.516], ["O", "2i", 0.2419, 0.0736, 0.8788], ["N", "2i", 0.0137, 0.5767, 0.7026], ["N", "2i", 0.1526, 0.2775, 0.1843], ["N", "2i", 0.2306, 0.899, 0.5809], ["N", "2i", 0.2253, 0.7777, 0.2819], ["N", "2i", 0.2191, 0.7261, 0.1226], ["N", "2i", 0.2671, 0.296, 0.3909], ["N", "2i", 0.3193, 0.2019, 0.2397], ["N", "2i", 0.4179, 0.7617, 0.4577], ["N", "2i", 0.4094, 0.4354, 0.7974]], "relaxed_in": "r²SCAN+rVV10", "starting_structure": "a calculated one from the Materials Cloud three-dimensional crystals database, as copied in the data set Massive Atomic Diversity"}, "ground_state": {"method": "r²SCAN+rVV10", "program": "dft", "energy_above_hull_meV_per_atom": 198, "magnetic_order": "none"}, "notes_on_the_results": {"notes": ["Electrons, whose edge lies at the zone-boundary point k = (0, 0.5, 0): 2.21 mₑ at 13° from a, 4.93 at 13° from the normal to the ac plane and 59 normal to the ab plane, with a harmonic mean of 4.47. Their density-of-states mass, with all bands and valleys, is 6.34 mₑ. At the edge's own wavevector, the next band lies 0.51 eV higher. Among the states within 0.1 eV of the edge, that vertical distance falls to about 0.34 eV.", "HSE06 puts the valence top at zone-boundary point k = (0.5, 0, 0.5), so the holes' masses may differ from these.", "The remaining notes are on the crystal's structure and ground state.", "The crystal's relaxation moved far from the starting structure."], "on_the_method": {"known_error": "We have no test on crystals of molecules or on bands as narrow as its electrons' and holes', whose masses depend strongly on the functional, and whose real carriers often hop as small polarons."}}, "run_times": {"this_property": ["r²SCAN+rVV10 single point with band energies, 5 runs (44 atoms, 3×3×3 k-mesh): from 6 s (bands at 1 k-point) to 41 s (bands at 320 k-points) on 16 vCPUs, summing to 1.8 min.", "BoltzTraP2, band interpolation and Boltzmann transport (44 atoms, 6 bands, 351 irreducible k-points): 4 s on 4 vCPUs (AMD EPYC).", "Together these used 29 vCPU-minutes."]}}